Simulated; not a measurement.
{"formula": "Mg6ScS8", "space_group": "Fm-3m", "property": "orbital make-up of the electronic states", "method": {"name": "r²SCAN, with Löwdin's projections of the states", "program": "our DFT code", "known_error": "In our tests on 61 crystals, our DFT code and VASP agreed within 0.05 eV on a centre and 1 point on a share nine times in ten, but another choice of orbitals often changes a share by 10 to 60% of itself, and typically moves a centre by 0.1 eV, or by 0.3 for an early metal's d and 0.7 for a metal's p."}, "notes": ["Our DFT code projects the states on free atoms' orbitals, made orthogonal by Löwdin's method, and our own script averages over energy, so counts and shares are approximate.", "A shell's centre is the mean energy of the middle 80% of its filled states, over all its element's atoms, and its marks are the means around their 10% and 90% points. Its count includes its share of the bonds, so a formally empty shell has one too.", "Energies are from the Fermi level, and states are counted down to −17 eV. A shell may have gaps between its marks, so its centre is a mean and needn't be a level. Weight in a distant band can pull a mark far out, and the centre too.", "Densities of states are of both spins, and are converged to about 5%, except beside narrow peaks and in dips. Those at the Fermi level are averaged over about 0.1 eV, so beside a steep edge they take in its tail.", "The rest of the states lies in shells that aren't named, such as most elements' outer s, or in no orbital, as between the atoms. Most metals' empty p shells aren't projected on, so their neighbours' counts and shares take in part of that weight.", "The d shell of Sc is wide enough to take in part of the neighbours' states, so its weight in the filled states and at the Fermi level can be too high."], "values": {"filled_shells": {"Sc 3d": {"electrons_per_atom": 1.7, "centre_eV": null, "lower_mark_eV": null, "upper_mark_eV": -0.8}, "S 3p": {"electrons_per_atom": 5.2, "centre_eV": -1.93, "lower_mark_eV": -3.9, "upper_mark_eV": -0.6}}, "states_at_the_fermi_level_per_eV_per_atom": 0.43, "mean_states_per_eV_per_atom_in_ranges_from_the_fermi_level": {"−1.5 to 0 eV": 0.9, "−0.3 to 0 eV": 0.45, "0 to 0.3 eV": 0.22, "0 to 1.5 eV": 0.045}, "shares_at_the_fermi_level_percent": {"S 3p": 98, "Sc 3d": 1, "the rest": 2}, "states_at_the_fermi_level_per_eV_per_atom_of_its_element": {"Sc 3d": 0.036, "S 3p": 0.79}}, "structure": {"cell": {"a": 10.395}, "sites": [["Mg", "24d", 0, 0.25, 0.25], ["Sc", "4a", 0, 0, 0], ["S", "8c", 0.25, 0.25, 0.25], ["S", "24e", 0.2464, 0, 0]], "relaxed_in": "r²SCAN", "starting_structure": "a calculated one from the Alexandria database"}, "ground_state": {"method": "r²SCAN", "program": "our DFT code", "energy_above_hull_meV_per_atom": 91, "magnetic_order": "none"}, "notes_on_the_results": {"notes": ["Part of Sc 3d lies far down, among the s bands, which pull its lower mark down to −9.6 eV, and can pull its centre too, which comes out at −2.52 eV, so neither is given as a value.", "Within 1.5 eV of the Fermi level the density of states, per eV and atom and averaged over about 0.1 eV, is highest (1.40) at −1.25 eV. It stays above half of that from −1.78 to −0.53 eV, which reaches beyond those 1.5 eV. Within 1.5 eV of the Fermi level it is lowest (0.000) at the upper end of that range.", "The remaining notes are on the crystal's structure and ground state.", "The ground state's Fermi level lies about 0.2 eV below a gap of about 3.1 eV, with 1 hole between them for every 15 atoms."]}, "run_times": {"this_property": ["Our DFT code, r²SCAN single point with density of states (15 atoms, 6×6×6 k-mesh, 11×11×11 k-mesh for the density of states): 10 s on 16 vCPUs (AMD EPYC)."]}}